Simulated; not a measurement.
{"formula": "La2Pd4AlSn3", "space_group": "P-4m2", "property": "plasma frequency and Fermi velocity", "method": {"name": "r²SCAN", "program": "The DFT code and BoltzTraP2 26.3.1", "known_error": "In our tests on 28 metals, its plasma frequencies missed the measured ones by 13% in the median and were mostly too high, most of all in the magnets Fe and FeSn, at 1.7 and 2.6 times the measured."}, "notes": ["BoltzTraP2 interpolated the bands from 605 irreducible k-points. The sums over the Fermi surface are at 300 K, without spin–orbit coupling. The plasma frequency is Drude's, unscreened. All electrons are taken to have one mean free path λ, which isn't calculated. Correlations that make electrons heavier are left out."], "values": {"plasma_frequency_eV": 4.23, "rms_fermi_velocity_1e5_m_per_s": 4.96, "resistivity_times_mean_free_path_1e-16_ohm_m2": 14.9, "lowest_plasma_frequency_eV": 3.27, "highest_plasma_frequency_eV": 4.64, "resistivity_times_mean_free_path_along_best_axis_1e-16_ohm_m2": 12.4, "resistivity_times_mean_free_path_along_worst_axis_1e-16_ohm_m2": 25.0}, "structure": {"cell": {"a": 4.542, "c": 10.669}, "sites": [["La", "2g", 0, 0.5, 0.2497], ["Pd", "1a", 0, 0, 0], ["Pd", "1b", 0.5, 0.5, 0], ["Pd", "2g", 0, 0.5, 0.6227], ["Al", "1c", 0.5, 0.5, 0.5], ["Sn", "1d", 0, 0, 0.5], ["Sn", "2g", 0, 0.5, 0.8688]], "relaxed_in": "r²SCAN", "starting_structure": "a calculated one from the Alexandria database"}, "ground_state": {"method": "r²SCAN", "program": "dft", "energy_above_hull_meV_per_atom": 35, "magnetic_order": "none"}, "notes_on_the_results": {"notes": ["The plasma frequency is 4.64 eV in the ab plane and 3.27 along c, with a root mean square of 4.23. On their own k-mesh, these sums have 0.61 states per eV and atom at the Fermi level.", "The resistivity times λ is 12.4 × 10⁻¹⁶ Ω m² in the ab plane and 25.0 along c, with a harmonic mean of 14.9."]}, "run_times": {"this_property": ["r²SCAN single point with band energies (10 atoms, 196 k-points, bands at 42 k-points): 30 s on 4 vCPUs (AMD EPYC).", "r²SCAN single point with band energies, 6 runs (10 atoms, 196 k-points): from 13 s (bands at 105 k-points) to 34 s (bands at 320 k-points) on 16 vCPUs (AMD EPYC), summing to 2.7 min.", "BoltzTraP2, band interpolation and Boltzmann transport, 4 runs (10 atoms): from 10 s (7 bands, 42 irreducible k-points) to 13 s (7 bands, 105 irreducible k-points) on 4 vCPUs (AMD EPYC), summing to 43 s.", "Together these used 48 vCPU-minutes."]}}